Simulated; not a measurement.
{"formula": "Ca2SiO3Cl2", "space_group": "I4/m", "property": "orbital make-up of the electronic states", "method": {"name": "r²SCAN, with Löwdin's projections of the states", "program": "our DFT code", "known_error": "In our tests on 61 crystals, our DFT code and VASP agreed within 0.05 eV on a centre and 1 point on a share nine times in ten, but another choice of orbitals often changes a share by 10 to 60% of itself, and typically moves a centre by 0.1 eV, or by 0.3 for an early metal's d and 0.7 for a metal's p."}, "notes": ["Our DFT code projects the states on free atoms' orbitals, made orthogonal by Löwdin's method, and our own script averages over energy, so counts and shares are approximate.", "A shell's centre is the mean energy of the middle 80% of its filled states, over all its element's atoms, and its marks are the means around their 10% and 90% points. Its count includes its share of the bonds, so a formally empty shell has one too.", "What a shell has below the lowest energy that is counted, as in the 2s bands of N, O and F, is left out, so its count can be short.", "Energies are from the valence-band top, and states are counted down to −12 eV. A shell may have gaps between its marks, so its centre is a mean and needn't be a level. Weight in a distant band can pull a mark far out, and the centre too.", "The shares of the highest filled and the lowest empty state are means over any states that are degenerate with them. Those within 0.3 eV can differ, since a flatter band nearby can outweigh that state.", "The empty d shell of Ca is projected on for the shares, and not for the counts.", "The d shell of Ca is wide enough to take in part of the neighbours' states, so its weight in the filled states can be too high.", "The remaining notes are on the crystal's structure and ground state.", "A measured crystal that otherwise matches it is reported with a distortion to a lower symmetry, which the calculated one lacks.", "The gap in r²SCAN is typically 20 to 30% too narrow, by our tests."], "caution": "Some of these results are doubtful; see the notes after them.", "structure": {"cell": {"a": 10.701, "c": 9.355}, "sites": [["Ca", "16i", 0.0805, 0.2522, 0.2349], ["Si", "8h", 0.312, 0.3969, 0], ["O", "8h", 0.3274, 0.5502, 0], ["O", "16i", 0.1369, 0.7501, 0.3491], ["Cl", "4d", 0, 0.5, 0.25], ["Cl", "4e", 0, 0, 0.2126], ["Cl", "8h", 0.0803, 0.7423, 0]], "relaxed_in": "r²SCAN", "starting_structure": "a measured one from the Crystallography Open Database"}, "values": {"filled_shells": {"Si 3p": {"electrons_per_atom": 0.9, "centre_eV": -4.49, "lower_mark_eV": -7.6, "upper_mark_eV": -2.0}, "O 2p": {"electrons_per_atom": 5.3, "centre_eV": -2.56, "lower_mark_eV": -5.8, "upper_mark_eV": -0.8}, "Cl 3p": {"electrons_per_atom": 5.8, "centre_eV": -1.25, "lower_mark_eV": -2.4, "upper_mark_eV": -0.3}}, "shares_within_0.3_eV_of_the_valence_band_top_percent": {"Cl 3p": 89, "O 2p": 9, "Ca 3d": 1, "the rest": 1}, "shares_within_0.3_eV_of_the_conduction_band_bottom_percent": {"Ca 3d": 18, "O 2p": 3, "Cl 3p": 1, "Si 3p": 1, "the rest": 77}, "shares_of_the_highest_filled_state_percent": {"Cl 3p": 94, "O 2p": 4, "the rest": 1}, "shares_of_the_lowest_empty_state_percent": {"Ca 3d": 14, "O 2p": 2, "the rest": 84}}, "ground_state": {"method": "r²SCAN", "program": "our DFT code", "energy_above_hull_meV_per_atom": 0, "magnetic_order": "none"}, "notes_on_the_results": {"notes": ["The rest of the states lies in shells that aren't named, such as most elements' outer s, or in no orbital, as between the atoms. At the conduction-band bottom it is so large that the named shells are a poor description. Most metals' empty p shells aren't projected on, so their neighbours' counts and shares take in part of that weight.", "The remaining notes are on the crystal's structure and ground state.", "The crystal's relaxation began in space group I4 with 32 atoms in the primitive cell, and ended within 0.03 Å of the higher symmetry of space group I4/m."]}, "run_times": {"this_property": ["Our DFT code, r²SCAN single point with density of states, 2 runs (32 atoms, 4×4×4 k-mesh, 8×8×8 k-mesh for the density of states): 52 to 76 s each on 16 vCPUs (AMD EPYC).", "Of these, the runs added for the analysis of the shells (methods run: r²SCAN) used 14 vCPU-minutes.", "Of these, the runs added for the analysis of the band edges (methods run: r²SCAN) used 20 vCPU-minutes.", "A calculation may also rest on runs that weren't added for it."]}}